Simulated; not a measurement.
{"formula": "RbGaAs", "space_group": "C2/m", "property": "band gap", "method": {"name": "HSE06, without phonons or spin–orbit coupling, but for the values that name the coupling", "program": "dft", "known_error": "In our tests on 27 semiconductors to which it gave under 1 eV, HSE06 missed the measured gap by 0.2 eV on average."}, "notes": ["HSE06's band edges were sought on its k-mesh, at points where the ground state's bands lie at or near their edges, and where its own levels pointed to a narrower gap. So a place that symmetry doesn't fix is usually taken from those bands, and is only rough.", "Coordinates of k are in the reciprocal axes of the conventional cell."], "values": {"band_gap_eV": 0.83, "gap_type": "indirect", "valence_top_at": "near k = (1, 0.07, 0)", "conduction_bottom_at": "near k = (0.6, 0, −0.17)", "least_direct_gap_eV": 1.19, "least_direct_gap_at": "near k = (0.76, 0, −0.14)", "band_gap_with_spin_orbit_eV": 0.82}, "structure": {"cell": {"a": 10.703, "b": 4.155, "c": 7.836, "beta": 99.11}, "sites": [["Rb", "4i", 0.1188, 0, 0.333], ["Ga", "4i", 0.3837, 0, 0.0378], ["As", "4i", 0.1818, 0, 0.8083]], "relaxed_in": "r²SCAN+rVV10", "starting_structure": "a calculated one from the Alexandria database"}, "ground_state": {"method": "r²SCAN+rVV10", "program": "dft", "energy_above_hull_meV_per_atom": 24, "band_gap_eV": 0.55, "magnetic_order": "none"}, "notes_on_the_results": {"notes": ["The gap with spin–orbit coupling is HSE06's, less the 0.01 eV that the coupling takes from the gap in r²SCAN on this structure."]}, "run_times": {"this_property": ["HSE06 single point with band energies (6 atoms, 108 k-points, bands at 7 k-points): 18 s on 16 vCPUs (AMD EPYC).", "r²SCAN single point, 2 runs (6 atoms): 5 s (60 k-points) and 6 s (225 k-points) on 4 vCPUs (AMD EPYC).", "r²SCAN single point with band energies (6 atoms, 162 k-points, bands at 238 k-points): 11 s on 16 vCPUs (AMD EPYC).", "r²SCAN single point with band energies, 2 runs (6 atoms, 162 k-points): 9 s (bands at 11 k-points) and 10 s (bands at 40 k-points) on 4 vCPUs (AMD EPYC).", "r²SCAN+SOC single point with band energies (6 atoms, 108 k-points, with a search for the band edges over many further k-points): 10 s on 16 vCPUs (AMD EPYC).", "Together these used 12 vCPU-minutes.", "Of these, the runs added for a study of the band edges with spin–orbit coupling (methods run: r²SCAN, r²SCAN+SOC) used 7.6 vCPU-minutes.", "A calculation may also rest on runs that weren't added for it."]}}